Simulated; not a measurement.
{"formula": "Bi3(TeO6)(BO3)", "space_group": "P6_3", "property": "band gap", "method": {"name": "HSE06, without phonons or spin–orbit coupling, but for the values that name the coupling", "program": "dft", "known_error": "In our tests on 56 compounds of Tl, Pb or Bi, HSE06 without spin–orbit coupling missed the measured gap by 0.5 eV on average, and was usually too wide."}, "notes": ["HSE06's band edges were sought on its k-mesh, at points where the ground state's bands lie at or near their edges, and where its own levels pointed to a narrower gap. So a place that symmetry doesn't fix is usually taken from those bands, and is only rough.", "The change that spin–orbit coupling makes to the gap is from HSE06 made self-consistent with it.", "In our tests on 16 gaps under 4 eV, HSE06 with the coupling was 0.2 eV narrower than measured on average, and it can be 1 eV narrower in an ionic crystal.", "Coordinates of k are in the reciprocal axes of the conventional cell."], "values": {"band_gap_eV": 4.03, "gap_type": "indirect", "valence_top_at": "near k = (0, 0, 0.16)", "conduction_bottom_at": "Γ", "least_direct_gap_eV": 4.14, "least_direct_gap_at": "near k = (0, 0, 0.1)", "band_gap_with_spin_orbit_eV": 3.58, "least_direct_gap_with_spin_orbit_eV": 3.65}, "structure": {"cell": {"a": 8.798, "c": 5.87}, "sites": [["Bi", "6c", 0.0491, 0.3466, 0], ["B", "2a", 0, 0, 0.1851], ["Te", "2b", "1/3", "2/3", 0.5275], ["O", "6c", 0.079, 0.1799, 0.6798], ["O", "6c", 0.1249, 0.5842, 0.7161], ["O", "6c", 0.2141, 0.7538, 0.3395]], "relaxed_in": "r²SCAN", "starting_structure": "a measured one from the Crystallography Open Database"}, "ground_state": {"method": "r²SCAN", "program": "dft", "energy_above_hull_meV_per_atom": 0, "band_gap_eV": 3.33, "band_gap_with_spin_orbit_eV": 2.88, "magnetic_order": "none"}, "notes_on_the_results": {"notes": ["At their nearest, the two edges' k-points lie 0.17 Å⁻¹ apart."]}, "run_times": {"this_property": ["HSE06 single point with band energies, 2 runs (28 atoms): 30 s (12 k-points, bands at 3 k-points) and 70 s (36 k-points, bands at 4 k-points) on 16 vCPUs (AMD EPYC).", "HSE06+SOC single point with band energies (28 atoms, 12 k-points, bands at 3 k-points): 2.2 min on 32 vCPUs (AMD EPYC).", "Together these used 98 vCPU-minutes."]}}